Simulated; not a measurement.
{"formula": "Y2Ir3Ge5", "space_group": "Cmc2_1", "property": "Mössbauer parameters", "of": {"nucleus": "193Ir"}, "method": {"name": "r²SCAN", "program": "dft", "known_error": "These runs use's own PAW data, which differ from the ground state's."}, "notes": ["Spin–orbit coupling is left out, which can move the gradients at and beside Ir. In our tests it moved some heavy elements' by next to nothing, and Bi's in Bi₂Se₃ by over half.", "The line was fitted to shifts from −2.26 to +0.26 mm/s, so one outside that range may be further off."], "caution": "Some of these results are doubtful; see the notes after them.", "structure": {"cell": {"a": 4.196, "b": 24.61, "c": 6.84}, "sites": [["Y", "4a", 0, 0.0205, 0], ["Y", "4a", 0, 0.3241, 0.0073], ["Ir", "4a", 0, 0.1066, 0.2703], ["Ir", "4a", 0, 0.2788, 0.4966], ["Ir", "4a", 0, 0.4455, 0.2181], ["Ge", "4a", 0, 0.1001, 0.6374], ["Ge", "4a", 0, 0.2063, 0.2087], ["Ge", "4a", 0, 0.2089, 0.7853], ["Ge", "4a", 0, 0.3822, 0.5257], ["Ge", "4a", 0, 0.4521, 0.8374]], "relaxed_in": "r²SCAN", "starting_structure": "a calculated one from the Alexandria database"}, "values": {"sites": {"Ir1": {"isomer_shift_mm_per_s": 0.33, "quadrupole_splitting_mm_per_s": 2.58, "Vzz_1e21_V_per_m2": 16.0, "asymmetry": 0.53, "Vzz_axis": "at 54° to its shortest bond (to Ge)"}, "Ir2": {"isomer_shift_mm_per_s": -0.01, "quadrupole_splitting_mm_per_s": 0.7, "Vzz_1e21_V_per_m2": 4.23, "asymmetry": 0.65, "Vzz_axis": "at 62° to its shortest bond (to Ge)"}, "Ir3": {"isomer_shift_mm_per_s": 0.33, "quadrupole_splitting_mm_per_s": 1.58, "Vzz_1e21_V_per_m2": 9.85, "asymmetry": 0.49, "Vzz_axis": "along c (towards a neighbouring Ge)"}}, "mean_isomer_shift_mm_per_s": 0.22}, "ground_state": {"method": "r²SCAN", "program": "dft", "energy_above_hull_meV_per_atom": 43, "magnetic_order": "none"}, "notes_on_the_results": {"notes": ["The parameters are for atoms at rest. Velocities are for the γ ray of 73 keV. The splitting has the sign of eQVzz, for the ground level's tabulated quadrupole moment Q of +751 mb (Stone, IAEA, INDC(NDS)-0833, 2021). A site's number counts its element's sites in the structure's order.", "At Ir2, a coarser mesh of k-points changes the quadrupole splitting by 0.08 mm/s.", "By Löwdin's projections in the DFT code, Ir1's d orbitals hold 8.10 electrons, and dxy + dx²−y² − (dxz + dyz)/2 − dz² is +0.08, with z along the axis of Vzz; Ir2's d orbitals hold 8.06 electrons, and dxy + dx²−y² − (dxz + dyz)/2 − dz² is −0.03, with z along the axis of Vzz; Ir3's d orbitals hold 8.09 electrons, and dxy + dx²−y² − (dxz + dyz)/2 − dz² is +0.05, with z along the axis of Vzz. These counts move charge from anions to cations, so they compare only between sites with like neighbours, and to about 0.03 electron. A positive imbalance makes Vzz more positive, but uneven p orbitals, which aren't counted, often outweigh it.", "The isomer shift is against Ir metal, from the density at the nucleus by a straight line that is fitted to the measured shifts of 7 sites. So few sites make the known error itself unsure, and five of them are complex ions, which we calculated in salts of our own choice.", "The remaining notes are on the crystal's structure and ground state.", "The crystal lies 43 meV per atom above another structure of this formula, one from the Materials Project in space group Ibam."]}, "run_times": {"this_property": ["r²SCAN single point with electric field gradients (20 atoms, 560 k-points): 3.0 min on 4 vCPUs (Intel Xeon).", "r²SCAN single point with electric field gradients on a coarser k-mesh as a check (20 atoms, 288 k-points): 2.0 min on 4 vCPUs (Intel Xeon).", "r²SCAN single point (20 atoms, 288 k-points): 26 s on 16 vCPUs (AMD EPYC).", "Together these used 27 vCPU-minutes."]}}